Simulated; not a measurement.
{"material": "amorphous Si₇₇La₂₃ oxynitride with 61% N", "family": "silicate glasses and oxynitrides", "design": {"base": "Si", "second": "La", "second_percent": 23, "third": null, "third_percent": 0, "fourth": null, "fourth_percent": 0, "nitrogen": 61}, "nominal_atomic_percent": {"La": 9.41, "N": 36.05, "O": 23.05, "Si": 31.5}, "method": "One cell of this glass, which learned potentials quenched from the melt and DFT then relaxed. One cell's values scatter about the glass's. Springs kept the hot anions from pairing. So fast a quench leaves more disorder than a real glass has, and the composition may really crystallise or unmix. VASP then calculated the cells in r²SCAN+rVV10 at one k-point, without spin. A cell counts as relaxed if no force is over 0.15 eV/Å. A learned potential proposes how the ions follow a strain or a field, and directions in which it slides are pinned. That can leave one cell's modulus a fifth too high. The moduli are Voigt's averages, an upper bound. Neighbours are counted within 1.32 times the cation's usual distance to its three nearest anions, and their means are over the cations. The mean bond length averages each kind of bond's median. The formation energy is from the elements' crystals and molecules, whose runs had their own cutoff and k-meshes, with no correction. The electrons' responses are plain r²SCAN's. The spectrum is of independent electrons on a finer mesh, with the empty bands raised by HSE06's shift. Tauc's line is fitted where α is 30,000 to 200,000 per cm, and no gap is given where it ends well below the cells' lowest transitions. The index is at 633 nm, from ε∞ in a finite field, with that spectrum's dispersion.", "check_against_measurements": {"summary": "Against measurements on dense films and bulk glasses of oxides and oxynitrides, this method's mean error, and its root-mean-square error in a change, were: density 1% low and 5% (45 cases); Young's modulus 18% low and 21% (29 cases); index 1% high and 3% (34 cases); dielectric constant κ 3% low and 37% (76 cases); Tauc gap 13% low and 23% (31 cases, and 1 with no value). Over amorphous materials of all sorts, they were 1% high and 2% for 50 bond lengths, and 1% high and 13% for 53 coordination numbers. No formation energy or thermal conductivity was compared.", "properties": {"density": {"bar": "met", "least_change_taken_as_resolved": "12%"}, "Young's modulus": {"bar": "missed, with an error in a change of 21% (23% among films), against a bar of 11% and 64% for predicting no change", "least_change_taken_as_resolved": "26%"}, "refractive index": {"bar": "missed, with an error in a change of 4.1% among films, against a bar of 3.5% and 19% for predicting no change", "least_change_taken_as_resolved": "7%"}, "dielectric constant κ": {"bar": "missed, with an error in a change of 37% (45% among films), against a bar of 15% and 90% for predicting no change", "least_change_taken_as_resolved": "45%"}, "Tauc gap": {"bar": "missed, with an error in a change of 23%, against a bar of 9% and 39% for predicting no change", "least_change_taken_as_resolved": "26%"}, "mean bond length": {"bar": "missed, with an error in a change of 2.7% among films, against a bar of 2% and 22% for predicting no change", "least_change_taken_as_resolved": "4%"}, "mean coordination number": {"bar": "missed, with an error in a change of 13% (15% among films), against a bar of 10% and 69% for predicting no change", "least_change_taken_as_resolved": "17%"}}}, "atoms_in_the_cell": {"La": 9, "N": 35, "O": 23, "Si": 31}, "density_g_per_cm3": 3.664, "youngs_modulus_gpa": 114.823, "mean_coordination": 4.5, "mean_bond_length_angstrom": 1.971, "formation_energy_ev_per_atom": -1.965, "bulk_modulus_gpa": 83.345, "shear_modulus_gpa": 45.192, "failures": [], "structure_from_the_learned_potential": {"cubic_cell_side_angstrom": 11.062, "positions_angstrom": {"La": [[5.101, 7.33, 10.018], [3.887, 3.256, 9.431], [8.311, 2.138, 7.447], [8.37, 8.647, 9.16], [4.778, 1.35, 2.085], [0.459, 3.444, 6.778], [8.463, 6.316, 1.272], [0.791, 0.122, 3.439], [6.048, 4.623, 4.206]], "N": [[7.121, 8.826, 6.75], [7.833, 4.472, 10.776], [9.958, 7.405, 2.963], [10.628, 1.064, 7.61], [10.216, 0.422, 10.506], [10.787, 3.51, 0.636], [10.301, 8.478, 0.347], [6.46, 10.199, 8.92], [1.454, 4.471, 10.204], [2.076, 4.373, 2.037], [6.567, 0.71, 6.506], [3.481, 8.792, 9.167], [10.055, 3.539, 8.991], [5.86, 8.266, 4.469], [5.654, 10.846, 0.487], [1.324, 9.014, 2.309], [8.751, 4.274, 2.803], [3.44, 5.889, 0.004], [8.458, 2.09, 1.075], [8.235, 10.344, 0.128], [6.837, 6.011, 6.069], [9.543, 6.338, 9.942], [4.139, 4.609, 5.78], [1.883, 3.181, 4.826], [10.85, 2.842, 3.17], [2.93, 8.895, 4.529], [7.335, 1.628, 9.903], [2.137, 8.386, 7.114], [5.498, 10.769, 4.116], [5.376, 4.867, 8.302], [1.211, 7.314, 9.635], [4.68, 7.263, 6.967], [0.739, 10.11, 8.652], [0.605, 10.118, 5.612], [10.158, 10.283, 2.175]], "O": [[6.167, 2.25, 4.078], [4.627, 9.875, 6.812], [4.134, 1.741, 5.472], [6.878, 8.145, 0.268], [0.808, 7.394, 4.991], [5.68, 2.876, 0.592], [10.448, 5.293, 4.779], [4.13, 9.184, 2.477], [9.502, 9.737, 7.145], [9.352, 7.61, 5.615], [8.12, 4.632, 8.033], [7.041, 6.873, 8.734], [9.363, 3.129, 5.51], [0.315, 6.188, 0.873], [2.36, 1.743, 2.563], [1.13, 1.923, 9.664], [4.642, 1.227, 9.444], [2.658, 2.942, 7.335], [2.908, 5.649, 8.274], [2.991, 6.808, 2.585], [7.172, 9.44, 2.401], [8.29, 9.903, 4.654], [4.824, 4.984, 2.318]], "Si": [[8.946, 4.779, 9.508], [6.822, 5.586, 7.737], [10.392, 6.935, 4.508], [10.773, 8.633, 2.133], [1.803, 8.726, 8.783], [0.95, 4.684, 0.824], [5.921, 0.393, 9.942], [1.599, 3.098, 3.165], [6.131, 7.547, 6.041], [9.781, 3.917, 4.134], [3.281, 3.128, 5.807], [8.632, 9.002, 5.965], [11.005, 10.526, 7.082], [7.216, 2.956, 0.086], [10.901, 7.084, 10.603], [0.219, 3.259, 10.072], [3.423, 5.502, 1.717], [4.504, 9.317, 4.111], [6.833, 9.701, 0.847], [6.859, 9.63, 3.942], [2.716, 8.358, 2.834], [9.64, 3.095, 1.842], [8.586, 0.935, 10.874], [9.885, 10.141, 0.544], [0.212, 0.622, 9.183], [3.78, 8.628, 7.481], [2.273, 5.93, 9.785], [4.245, 5.555, 7.193], [6.179, 10.286, 7.269], [1.576, 8.71, 5.577], [5.632, 1.138, 5.163]]}}, "structure_relaxed_by_dft": {"cubic_cell_side_angstrom": 11.052, "positions_angstrom": {"La": [[5.11, 7.273, 9.993], [3.885, 3.258, 9.461], [8.336, 2.107, 7.454], [8.359, 8.64, 9.155], [4.751, 1.304, 2.068], [0.48, 3.495, 6.814], [8.47, 6.316, 1.283], [0.75, 0.155, 3.443], [6.057, 4.624, 4.183]], "N": [[7.12, 8.815, 6.746], [7.812, 4.473, 10.771], [9.929, 7.406, 2.973], [10.657, 1.076, 7.603], [10.188, 0.421, 10.476], [10.761, 3.513, 0.647], [10.284, 8.465, 0.337], [6.464, 10.202, 8.905], [1.436, 4.473, 10.199], [2.07, 4.39, 2.048], [6.561, 0.721, 6.505], [3.497, 8.754, 9.158], [10.034, 3.513, 8.995], [5.875, 8.262, 4.45], [5.651, 10.833, 0.476], [1.308, 9.018, 2.319], [8.733, 4.267, 2.82], [3.436, 5.865, 11.046], [8.434, 2.086, 1.076], [8.218, 10.329, 0.115], [6.84, 5.997, 6.057], [9.533, 6.325, 9.905], [4.145, 4.582, 5.763], [1.867, 3.165, 4.836], [10.841, 2.847, 3.168], [2.942, 8.892, 4.525], [7.305, 1.635, 9.892], [2.137, 8.392, 7.112], [5.512, 10.764, 4.116], [5.364, 4.862, 8.288], [1.209, 7.304, 9.624], [4.673, 7.244, 6.938], [0.762, 10.111, 8.653], [0.609, 10.115, 5.602], [10.133, 10.275, 2.163]], "O": [[6.174, 2.267, 4.087], [4.632, 9.856, 6.793], [4.118, 1.719, 5.455], [6.857, 8.122, 0.269], [0.82, 7.403, 4.969], [5.649, 2.861, 0.594], [10.442, 5.294, 4.786], [4.124, 9.212, 2.461], [9.5, 9.753, 7.149], [9.363, 7.598, 5.638], [8.103, 4.591, 8.028], [7.055, 6.851, 8.713], [9.369, 3.123, 5.525], [0.288, 6.185, 0.871], [2.355, 1.751, 2.553], [1.146, 1.92, 9.691], [4.604, 1.216, 9.446], [2.667, 2.949, 7.338], [2.899, 5.638, 8.258], [3.001, 6.831, 2.559], [7.188, 9.439, 2.394], [8.308, 9.897, 4.659], [4.824, 5.0, 2.305]], "Si": [[8.927, 4.764, 9.502], [6.818, 5.559, 7.72], [10.39, 6.934, 4.51], [10.75, 8.632, 2.139], [1.816, 8.717, 8.786], [0.934, 4.685, 0.837], [5.903, 0.395, 9.926], [1.594, 3.11, 3.173], [6.132, 7.534, 6.022], [9.776, 3.913, 4.144], [3.277, 3.113, 5.798], [8.635, 8.991, 5.977], [11.019, 10.525, 7.08], [7.195, 2.958, 0.093], [10.881, 7.073, 10.58], [0.213, 3.252, 10.08], [3.416, 5.511, 1.708], [4.514, 9.312, 4.103], [6.822, 9.686, 0.843], [6.877, 9.629, 3.934], [2.71, 8.377, 2.828], [9.614, 3.087, 1.852], [8.559, 0.937, 10.858], [9.868, 10.13, 0.53], [0.227, 0.629, 9.18], [3.786, 8.612, 7.469], [2.267, 5.922, 9.77], [4.232, 5.537, 7.169], [6.179, 10.282, 7.259], [1.588, 8.715, 5.571], [5.63, 1.141, 5.157]]}}, "run_times": ["melt and quench on the learned potential PET-MAD-S 1.6 (with VASP's single points, to correct its pressure), 6 runs (98 to 100 atoms): 3,878 to 4,381 s each on 4 vCPUs (Intel Xeon).", "r²SCAN+rVV10 relaxation in VASP, 6 runs (98 to 100 atoms): 335 to 613 s each on 16 vCPUs (AMD EPYC, Intel Xeon).", "r²SCAN response to a field in VASP, 4 runs (98 to 100 atoms): 2,148 to 2,619 s each on 16 vCPUs (AMD EPYC).", "r²SCAN+rVV10 force constants in VASP, 4 runs (98 to 100 atoms): 523 to 954 s each on 16 vCPUs (AMD EPYC).", "r²SCAN+rVV10 elastic constants in VASP, 6 runs (98 to 100 atoms): 853 to 1,422 s each on 16 vCPUs (AMD EPYC, Intel Xeon).", "HSE06 levels in VASP, 4 runs (98 to 100 atoms): 208 to 302 s each on 16 vCPUs (AMD EPYC, Intel Xeon).", "r²SCAN optical spectrum in VASP, 4 runs (98 to 100 atoms): 450 to 960 s each on 16 vCPUs (AMD EPYC, Intel Xeon)."]}